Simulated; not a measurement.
{"formula": "C4H9NO3", "space_group": "P2_12_12_1", "property": "relaxed structure and formation energy", "method": {"name": "r²SCAN+rVV10", "program": "dft", "known_error": "On molecular and organic crystals with hydrogen in our tests, none with a Hubbard U, it put 14 formation energies 0.1 eV per atom below their measured enthalpies, and made volumes 5% too small, on average. Its competing phases and elements may have used any of our builds. Put on one zero, their energies agreed within 0.13 meV per atom in nine of ten, but about one magnetic run in fifty ended in another state."}, "notes": ["The hull is built from a list of measured and predicted phases of these elements, in the same method. Most of those were relaxed by a learned potential and then loosely by DFT, which in a few left the potential's cell as it was.", "The formation energy leaves out zero-point energy, which matters with so much hydrogen, and in our tests those of compounds rich in N–H bonds lay 0.06 to 0.19 eV per atom below their measured enthalpies.", "The cohesive energy is relative to free atoms, and not to free molecules.", "An organic compound can lie far above the hull and still keep, since its bonds change only over high barriers.", "The groups are judged by their atoms' distances, and leave out bonds to metals.", "A label such as C1 counts that element's sites, in the structure's order.", "The formation energy is relative to graphite, H₂ molecules, O₂ molecules and N₂ molecules.", "Our list of phases has no other structure of this formula, so none was compared.", "In a crystal of molecules, the gap in r²SCAN+rVV10 was typically 35 to 45% narrower than by G₀W₀ in our tests."], "structure": {"cell": {"a": 5.068, "b": 7.479, "c": 13.552}, "sites": [["C", "4a", 0.0567, 0.0792, 0.2492], ["C", "4a", 0.0795, 0.4174, 0.4548], ["C", "4a", 0.1497, 0.1532, 0.1499], ["C", "4a", 0.1786, 0.0084, 0.0709], ["H", "4a", 0.0398, 0.3264, 0.7964], ["H", "4a", 0.0085, 0.2514, 0.1232], ["H", "4a", 0.0089, 0.73, 0.5936], ["H", "4a", 0.0474, 0.3297, 0.5181], ["H", "4a", 0.128, 0.6296, 0.6936], ["H", "4a", 0.154, 0.3369, 0.3938], ["H", "4a", 0.1773, 0.091, 0.5973], ["H", "4a", 0.2285, 0.5163, 0.4754], ["H", "4a", 0.2033, 0.9791, 0.4293], ["O", "4a", 0.1876, 0.5553, 0.2411], ["O", "4a", 0.2171, 0.8995, 0.4877], ["O", "4a", 0.2321, 0.0466, 0.3118], ["N", "4a", 0.0937, 0.7532, 0.6614]], "relaxed_in": "r²SCAN+rVV10", "before_relaxation": {"source": "a measured one from the Crystallography Open Database", "space_group": "P2_12_12_1", "cell": {"a": 5.11, "b": 7.618, "c": 13.628}, "sites": [["C", "4a", 0.0511, 0.072, 0.2472], ["C", "4a", 0.0759, 0.4153, 0.4568], ["C", "4a", 0.1443, 0.1486, 0.1488], ["C", "4a", 0.1781, 0.0079, 0.0695], ["H", "4a", 0.008, 0.316, 0.804], ["H", "4a", 0.023, 0.234, 0.126], ["H", "4a", 0.028, 0.736, 0.604], ["H", "4a", 0.049, 0.355, 0.513], ["H", "4a", 0.137, 0.667, 0.694], ["H", "4a", 0.141, 0.325, 0.402], ["H", "4a", 0.205, 0.078, 0.591], ["H", "4a", 0.208, 0.508, 0.471], ["H", "4a", 0.209, 0.974, 0.438], ["O", "4a", 0.1909, 0.5468, 0.2445], ["O", "4a", 0.222, 0.8972, 0.4869], ["O", "4a", 0.2245, 0.0401, 0.3095], ["N", "4a", 0.1018, 0.7579, 0.6624]]}}, "values": {"formation_energy_eV_per_atom": -0.547, "energy_above_hull_meV_per_atom": 108, "cohesive_energy_eV_per_atom": 4.38, "band_gap_eV": 5.64, "gap_is_direct": false, "least_direct_gap_eV": 5.66, "density_g_per_cm3": 1.54, "volume_Å3_per_atom": 7.55, "magnetic_order": "none", "covalent_groups_of_non_metals_per_formula_unit": {"C4H9NO3": 1}, "dimensions_of_bonding": 0, "is_polar": false, "nearest_neighbours_Å": {"H–O": 0.99, "H–N": 1.03, "C–H": 1.09, "C–O": 1.25}, "neighbours": {"C1": "2 O at 1.25 and 1.26 Å (127° apart) and 1 C at 1.53 Å", "C2": "3 H at 1.09 Å and 1 C at 1.51 Å", "C3": "1 H at 1.09 Å, 1 N at 1.49 Å and 2 C at 1.53 Å", "C4": "1 H at 1.10 Å, 1 O at 1.42 Å and 2 C at 1.51 and 1.53 Å", "H1 and H5": "1 N at 1.04 Å, facing 1 O at 1.79 to 1.80 Å (N–H···O 158 to 170°)", "H2, H4, H6, H7 and H8": "1 C at 1.09 to 1.10 Å", "H3": "1 N at 1.03 Å, facing 1 O at 2.08 Å (N–H···O 148°)", "H9": "1 O at 0.99 Å, facing 1 O at 1.68 Å (O–H···O 159°)", "O1 and O3": "1 C at 1.25 to 1.26 Å", "O2": "1 H at 0.99 Å and 1 C at 1.42 Å", "N": "3 H (1 at 1.03 and 2 at 1.04 Å) and 1 C at 1.49 Å"}, "lowest_mixture_of_other_formulas": [{"formula": "NH3·H2O", "space_group": "Pbca", "share_of_atoms": 0.412, "formation_energy_eV_per_atom": -0.675}, {"formula": "H2O", "space_group": "R-3", "share_of_atoms": 0.353, "formation_energy_eV_per_atom": -1.067, "structure_is_from": "the Materials Project"}, {"formula": "C", "share_of_atoms": 0.235}], "energy_above_that_mixture_meV_per_atom": 108}, "measured": ["Measured at 12 K: a = 5.110 Å, b = 7.618 Å and c = 13.628 Å (Acta Crystallographica C, 1997; COD 2006881). The relaxed volume is 3.2% smaller. In the measured cell, the relaxed fractional coordinates put every atom but H within 0.09 Å of its measured place, and every H within 0.29 Å. A measured place of H is often rough, above all where it was found with X-rays, which hardly see H and put it too near the atom that it is bonded to.", "Measured: formation enthalpy -776.3 kJ/mol.", "Measured: formation enthalpy -0.4733 eV/atom.", "Measured: volume 8.38 Å³/atom (100 K, diffraction).", "Measured: volume 7.80 Å³/atom (12 K, diffraction).", "Measured: volume 8.27 Å³/atom (100 K, diffraction)."], "notes_on_the_results": {"notes": ["DFT reaches this structure both by itself and after a learned potential has taken the relaxation's first steps. No distortion of lower symmetry was looked for, except any that an order of spins or orbitals brings, so the crystal may be unstable against one.", "The strongest bonds, judged by their lengths, form separate C₄H₉O₃N groups, and the shortest contact between those is H–O at 1.68 Å. Between atoms other than H it is O–O at 2.63 Å.", "No moments survive from a start with parallel spins.", "The band gap is indirect, from Γ to a point near k = (0.21, 0.06, 0). At their nearest, the two edges' k-points lie 0.26 Å⁻¹ apart. The least direct gap lies at Γ. Here k is in the reciprocal axes of the conventional cell."]}, "run_times": {"relaxation_and_ground_state": ["The learned potential PET-MAD, first guess at the structure, which DFT may not use (68 atoms): 51 s on 4 vCPUs (AMD EPYC).", "r²SCAN+rVV10 single point, 2 runs (68 atoms, 24 k-points, spin-polarised): 36 to 44 s each on 16 vCPUs (Intel Xeon).", "r²SCAN+rVV10 relaxation, 4 runs (68 atoms): from 20 s (12 k-points, 5 steps) to 58 s (24 k-points, 13 steps) on 16 vCPUs (Intel Xeon), summing to 2.2 min.", "r²SCAN+rVV10 single point with band energies, 3 runs (68 atoms, 24 k-points): from 23 s (bands at 7 k-points) to 48 s (bands at 43 k-points) on 16 vCPUs (Intel Xeon), summing to 1.7 min.", "Together these used 87 vCPU-minutes."]}}